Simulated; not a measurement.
{"series": "A radical breaks one of a surface atom's bonds (the etchant: Cl; the surface: Si₀.₅Ge₀.₅(100)-(2×1), with one Cl on each dimer atom; the site: 1; the atom's end groups at first: Cl; the atom that the radical attacks: the reacting one; the kind of bond: one to the solid; the earlier steps' gas: Cl₂)", "what_changes": "the number of earlier steps on that atom, and where an atom has unlike bonds the one that breaks", "about": "These values are gathered from the members' own records, and the series may have further members that aren't given here. A pair of members is compared in the methods that have both. The methods disagree on it if two put it in opposite orders, each by more than any stated margin, and it's otherwise too close to tell if one is within that margin. Signs are counted likewise. A percentage is null where the mean size is within the margin. Agreement between methods doesn't show that they're right.", "quantities": [{"quantity": "the adsorption energy, in eV", "methods_and_checks": ["Plane-wave PAW DFT on slabs in the DFT code, with no zero-point terms. A learned potential proposed the structures, r²SCAN+rVV10 converged them, and any other method is a single point on those. For five abstractions of H from silanes and germane by H or Br atoms in the gas, whose measured activation energies are 0.03 to 0.22 eV, r²SCAN+rVV10 and HSE06-D3(BJ) gave no barrier, and CCSD(T) on r²SCAN+rVV10's paths was 67% too low, so all missed our mark. The highest step of one atom's removal didn't predict the measured activation energies of eight whole etches of Si and SiO₂, and missed our mark. Three of those, all by halogens or their atoms, had a stage for which no path to a stable product was found, and the other five were off by 0.8 eV on average (about 80%). RPBE has no dispersion term, so can put a state that dispersion binds, as it does a large adsorbed molecule, far too high. The methods' agreement is therefore also counted without it. A value “on a cluster” is a hybrid's on the slab, corrected to the named method on a cluster that is cut from it, and so isn't independent of that hybrid's."], "members": [{"member": "0, (*Ge)(*GeCl)(*Si)SiCl, bond to *Ge (a back bond)", "note": "Its own record lists a doubt.", "HSE06-D3(BJ)": -0.24, "rev-vdW-DF2": -0.44, "RPBE": -0.11, "ωB97M-V on a cluster": -0.2}, {"member": "0, (*Ge)(*GeCl)(*Si)SiCl, bond to *GeCl (a dimer bond)", "note": "Its own record lists a doubt. It rests on a state in which the gas has taken part of an electron from the slab with no covalent bond, which semilocal DFT probably puts too low.", "r²SCAN+rVV10": -0.42, "HSE06-D3(BJ)": -0.26, "rev-vdW-DF2": -0.58, "RPBE": 0.11, "ωB97M-V on a cluster": -0.18}, {"member": "1, (*Ge)(*Si)SiCl₂, bond to *Ge (a back bond)", "note": "Its own record lists a doubt. Its layer is crowded, and the value includes that strain or its relief.", "r²SCAN+rVV10": -0.42, "CCSD(T) on a cluster": -0.12, "HSE06-D3(BJ)": -0.29, "rev-vdW-DF2": -0.56, "RPBE": 0.14, "ωB97M-V on a cluster": -0.23}, {"member": "1, (*Ge)(*Si)SiCl₂, bond to *Si (a back bond)", "note": "Its own record lists a doubt. A search for the etchant's first reaction there has a record of its own. Its layer is crowded, and the value includes that strain or its relief.", "CCSD(T) on a cluster": -0.22, "HSE06-D3(BJ)": -0.27, "rev-vdW-DF2": -0.46, "RPBE": -0.15, "ωB97M-V on a cluster": -0.24}, {"member": "2, (*Si)SiCl₃, bond to *Si (a back bond)", "note": "Its own record lists a doubt. Earlier steps left its group in a pit, and the value includes the relief of any strain there. Its layer is crowded, and the value includes that strain or its relief.", "r²SCAN+rVV10": -0.39, "HSE06-D3(BJ)": -0.31, "rev-vdW-DF2": -0.51, "RPBE": -0.18, "ωB97M-V on a cluster": -0.29}]}, {"quantity": "the reaction energy, in eV", "methods_and_checks": ["Plane-wave PAW DFT on slabs in the DFT code, with no zero-point terms. A learned potential proposed the structures, r²SCAN+rVV10 converged them, and any other method is a single point on those. For five abstractions of H from silanes and germane by H or Br atoms in the gas, whose measured activation energies are 0.03 to 0.22 eV, r²SCAN+rVV10 and HSE06-D3(BJ) gave no barrier, and CCSD(T) on r²SCAN+rVV10's paths was 67% too low, so all missed our mark. The highest step of one atom's removal didn't predict the measured activation energies of eight whole etches of Si and SiO₂, and missed our mark. Three of those, all by halogens or their atoms, had a stage for which no path to a stable product was found, and the other five were off by 0.8 eV on average (about 80%). RPBE has no dispersion term, so can put a state that dispersion binds, as it does a large adsorbed molecule, far too high. The methods' agreement is therefore also counted without it. A value “on a cluster” is a hybrid's on the slab, corrected to the named method on a cluster that is cut from it, and so isn't independent of that hybrid's."], "members": [{"member": "0, (*Ge)(*GeCl)(*Si)SiCl, bond to *Ge (a back bond)", "note": "Its own record lists a doubt.", "r²SCAN+rVV10": -1.62, "HSE06-D3(BJ)": -1.5, "RPBE": -0.94, "ωB97M-V on a cluster": -1.52}, {"member": "0, (*Ge)(*GeCl)(*Si)SiCl, bond to *GeCl (a dimer bond)", "note": "Its own record lists a doubt.", "r²SCAN+rVV10": -1.91, "HSE06-D3(BJ)": -1.87, "rev-vdW-DF2": -1.91, "RPBE": -1.1, "ωB97M-V on a cluster": -1.92}, {"member": "1, (*Ge)(*Si)SiCl₂, bond to *Ge (a back bond)", "note": "Its own record lists a doubt. Its layer is crowded, and the value includes that strain or its relief.", "r²SCAN+rVV10": -2.43, "CCSD(T) on a cluster": -2.21, "HSE06-D3(BJ)": -2.34, "rev-vdW-DF2": -2.26, "RPBE": -1.64, "ωB97M-V on a cluster": -2.41}, {"member": "1, (*Ge)(*Si)SiCl₂, bond to *Si (a back bond)", "note": "Its own record lists a doubt. A search for the etchant's first reaction there has a record of its own. Its layer is crowded, and the value includes that strain or its relief.", "r²SCAN+rVV10": -2.56, "HSE06-D3(BJ)": -2.52, "rev-vdW-DF2": -2.37, "RPBE": -1.81}, {"member": "2, (*Si)SiCl₃, bond to *Si (a back bond)", "note": "Its own record lists a doubt. Earlier steps left its group in a pit, and the value includes the relief of any strain there. Its layer is crowded, and the value includes that strain or its relief.", "r²SCAN+rVV10": -4.21, "HSE06-D3(BJ)": -3.97, "rev-vdW-DF2": -4.03, "RPBE": -5.66}]}]}